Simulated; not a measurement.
{"formula": "InSb3(PO4)6", "space_group": "Pc", "property": "Bader charges", "method": {"name": "r²SCAN, with Bader's analysis of the density", "program": "our DFT code", "known_error": "In our tests on over 100 crystals, our DFT code's and VASP's mean charges of an element differed by 0.01 e in the median, and by about 0.3 e at most, in perchlorates, where our DFT code's match a calculation with all the electrons."}, "notes": ["Sites are numbered by element in the order of the structure's list, and are given only where an element's atoms differ by 0.05 e or more.", "A Bader charge is not an oxidation state: in a salt it's usually smaller, and in an alloy it also counts how the atoms share the space.", "Our own script averages the atoms' charges, and gives any maximum of the density on a bond between two like atoms of a non-metal or metalloid to those atoms.", "The values leave out spin–orbit coupling.", "The remaining notes are on the crystal's structure and ground state.", "The gap in r²SCAN is typically 20 to 30% too narrow, by our tests."], "values": {"mean_charges_e": {"In": 2.18, "Sb": 3.3, "P": 3.91, "O": -1.48}, "charges_of_unlike_sites_e": {"O1": -1.5, "O2": -1.46, "O3": -1.5, "O4": -1.51, "O5": -1.53, "O6": -1.47, "O7": -1.46, "O8": -1.46, "O9": -1.46, "O10": -1.46, "O11": -1.47, "O12": -1.5, "O13": -1.49, "O14": -1.46, "O15": -1.46, "O16": -1.45, "O17": -1.49, "O18": -1.51, "O19": -1.52, "O20": -1.47, "O21": -1.51, "O22": -1.47, "O23": -1.45, "O24": -1.47}, "mean_basin_volumes_Å3": {"In": 11.2, "Sb": 8.4, "P": 2.7, "O": 15.8}}, "structure": {"cell": {"a": 8.405, "b": 8.674, "c": 14.408, "beta": 124.67}, "sites": [["In", "2a", 0.0014, 0.2202, 0.002], ["Sb", "2a", 0.2385, 0.2186, 0.7387], ["Sb", "2a", 0.5085, 0.2818, 0.508], ["Sb", "2a", 0.7396, 0.2828, 0.2377], ["P", "2a", 0.1118, 0.1379, 0.4687], ["P", "2a", 0.3479, 0.3694, 0.9783], ["P", "2a", 0.4131, 0.1315, 0.2694], ["P", "2a", 0.6177, 0.3751, 0.7652], ["P", "2a", 0.8308, 0.0051, 0.6206], ["P", "2a", 0.9124, 0.4976, 0.6313], ["O", "2a", 0.0657, 0.0287, 0.9407], ["O", "2a", 0.1119, 0.4203, 0.6843], ["O", "2a", 0.2003, 0.1729, 0.5938], ["O", "2a", 0.2102, 0.3775, 0.0125], ["O", "2a", 0.2166, 0.1871, 0.1781], ["O", "2a", 0.2598, 0.1823, 0.4416], ["O", "2a", 0.2763, 0.2496, 0.8834], ["O", "2a", 0.3728, 0.4755, 0.434], ["O", "2a", 0.405, 0.0359, 0.8041], ["O", "2a", 0.4777, 0.3324, 0.7977], ["O", "2a", 0.5083, 0.2313, 0.377], ["O", "2a", 0.5086, 0.3511, 0.6367], ["O", "2a", 0.5538, 0.3164, 0.0754], ["O", "2a", 0.56, 0.1333, 0.236], ["O", "2a", 0.6383, 0.0869, 0.5834], ["O", "2a", 0.643, 0.4477, 0.2853], ["O", "2a", 0.7635, 0.3666, 0.5727], ["O", "2a", 0.8018, 0.2855, 0.8302], ["O", "2a", 0.8277, 0.054, 0.0224], ["O", "2a", 0.8609, 0.121, 0.2054], ["O", "2a", 0.8747, 0.3844, 0.0461], ["O", "2a", 0.909, 0.4365, 0.2308], ["O", "2a", 0.9352, 0.2474, 0.3994], ["O", "2a", 0.9997, 0.1179, 0.6959]], "relaxed_in": "r²SCAN", "starting_structure": "a calculated one from the Materials Project"}, "ground_state": {"method": "r²SCAN", "program": "our DFT code", "energy_above_hull_meV_per_atom": 0, "magnetic_order": "none"}, "run_times": {"this_property": ["Our DFT code, r²SCAN single point with Bader charges (68 atoms, 54 k-points): 1.7 min on 16 vCPUs (AMD EPYC)."]}}